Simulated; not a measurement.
{"formula": "Hf2MoGa", "space_group": "P4/mmm", "property": "optical response and colour of a metal", "method": {"name": "r²SCAN", "program": "dft", "known_error": "In our tests on 21 metals, its reflectance near 633 nm missed the measured one by 4 percentage points in the median, but by 19 to 28 in copper, TiN and AuAl₂, and in an earlier test by 38 in VN."}, "notes": ["The spectrum is that of independent particles, without local fields or spin–orbit coupling. The free electrons' damping isn't calculated, but taken as 0.1 eV. The transitions between bands are smeared by 0.1 eV, and their lifetimes, which would smooth peaks and dips, are left out.", "A reflectance is a flat surface's at normal incidence, and the colour is that of its mirror reflection in daylight. They and ε are means over polarisations. The film is free-standing and has that mean ε, and the sunlight is AM1.5G. The sphere is far smaller than the wavelength, and a value for a range is a mean over photon energy.", "The lowest plasmon is taken as the first energy at which ε₁ rises through zero with an ε₂ under 2, or under 5 if that zero is sharp. The strongest peak of energy loss can lie far higher. Over 8 eV ε₁ often grazes zero, so the plasmon can be many eV wide, and another zero could have counted. Its energy hasn't been tested against measurement."], "values": {"unscreened_plasma_energy_of_free_electrons_eV": 4.38, "least_unscreened_plasma_energy_over_polarisations_eV": 3.62, "polarisation_of_plasmon_and_onset": "across c", "lowest_plasmon_eV": 19.12, "interband_onset_eV": null, "reflectance_percent": {"450 nm": 50, "550 nm": 52, "633 nm": 53, "650 nm": 53}, "permittivity_at_633_nm": {"ε1": 12, "ε2": 24}, "interband_ε2": {"0.5 eV": 44, "0.75 eV": 26, "1 eV": 20, "1.25 eV": 17, "1.5 eV": 18, "2 eV": 24, "3 eV": 21, "5 eV": 10}, "colour_CIELAB": {"L*": 77, "a*": 1, "b*": 2, "C*": 2}, "sunlight_absorbed_by_an_opaque_piece_percent": 47, "daylight_through_a_10_nm_film_percent": 19, "width_of_hyperbolic_range_eV": 0.0, "absorption_of_a_small_sphere_in_water_um2_per_um3": {"400 to 700 nm": 9.6, "700 to 1350 nm": 5.1}, "mean_interband_ε2_from_800_to_2500_nm": 24}, "structure": {"cell": {"a": 3.406, "c": 6.305}, "sites": [["Hf", "2g", 0, 0, 0.2417], ["Mo", "1c", 0.5, 0.5, 0], ["Ga", "1d", 0.5, 0.5, 0.5]], "relaxed_in": "r²SCAN", "starting_structure": "a calculated one from the Alexandria database"}, "ground_state": {"method": "r²SCAN", "program": "dft", "energy_above_hull_meV_per_atom": 21, "magnetic_order": "none"}, "notes_on_the_results": {"notes": ["The free electrons' plasma energy is 4.38 eV (4.7 across c and 3.6 along c). The plasmon is given for light polarised across c, where the crystal conducts best. That polarisation's ε₁ first rises through zero at 1.14 eV, but with an ε₂ of 23 that is too damped to count as a plasmon. The lowest zero that is sharp, or has little loss, is the plasmon at 19.12 eV.", "Up to 8 eV, the mean ε₂ of the transitions between bands has a local peak of 24 at 2.0 eV. For light polarised across c, the ε₂ of the transitions between bands is already over 1 at 0.3 eV, the lowest energy that is looked at, so no onset is given. A clear window, in which it stays under 1 just above the plasmon, is looked for only where the plasmon lies under 5 eV.", "At 633 nm, depending on the polarisation, it reflects 52% across c and 55% along c, a contrast of 2 points by the unrounded values.", "The absorption of a small sphere of it in water has no strong, clear peak between 0.5 and 5 eV, but rises to 50 μm² per μm³ by 5 eV. The sphere's plasmon needs ε₁ near −3.5 and a small ε₂.", "From 3.49 eV to 3.75 eV, ε₁ is negative for one polarisation and positive for another, and that is the widest of several such stretches. But to count as hyperbolic it has to be larger in size than ε₂ in both, and no such range is 0.05 eV wide. Within that stretch it comes nearest at 3.70 eV, where ε is −2.0 + 19i across c and 3.2 + 30i along c."]}, "run_times": {"this_property": ["r²SCAN single point with independent-particle optics (4 atoms, 810 k-points, 405-point k-mesh for the optics, 78 bands, k·p interpolation between the k-points): 42 s on 4 vCPUs (AMD EPYC)."]}}